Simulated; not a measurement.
{"formula": "Cs2UNpS4", "space_group": "P2/m", "property": "plasma frequency and Fermi velocity", "method": {"name": "r²SCAN+rVV10", "program": "The DFT code and BoltzTraP2 26.3.1", "known_error": "In our tests on 28 metals, its plasma frequencies missed the measured ones by 13% in the median and were mostly too high, most of all in the magnets Fe and FeSn, at 1.7 and 2.6 times the measured."}, "notes": ["BoltzTraP2 interpolated the bands from 904 irreducible k-points. The sums over the Fermi surface are at 300 K, without spin–orbit coupling. The plasma frequency is Drude's, unscreened. All electrons are taken to have one mean free path λ, which isn't calculated. Correlations that make electrons heavier are left out.", "In reality an actinide's 5f bands are much changed by spin–orbit coupling and by correlation, which are left out, so these figures are only a rough guide wherever those bands reach the Fermi level.", "These are the figures of the magnetic order that is given, and can change much with that order.", "The remaining notes are on the crystal's structure and ground state.", "A partly filled 5f shell has several states in r²SCAN, and a calculation can end in one that is up to 0.1 eV per atom above the lowest, with another gap and another ranking of the magnetic orders.", "The ground state's moments on uranium and neptunium are the spins alone, without the orbital moments that spin–orbit coupling brings. The real moments on uranium and neptunium, and their order, may be quite different, or they may vanish.", "r²SCAN puts the filled 5f levels of uranium and neptunium too high and the empty ones too low, which can close a gap.", "r²SCAN+rVV10 can give a metal moments that are too large, or that the real one lacks, and can choose the wrong order."], "caution": "Some of these results are doubtful; see the notes after them.", "values": {"plasma_frequency_eV": 0.86, "rms_fermi_velocity_1e5_m_per_s": 2.34, "resistivity_times_mean_free_path_1e-16_ohm_m2": 173, "lowest_plasma_frequency_eV": 0.34, "highest_plasma_frequency_eV": 1.11, "resistivity_times_mean_free_path_along_best_axis_1e-16_ohm_m2": 104, "resistivity_times_mean_free_path_along_worst_axis_1e-16_ohm_m2": 895}, "structure": {"cell": {"a": 7.212, "b": 4.157, "c": 8.381, "beta": 106.69}, "sites": [["Cs", "1a", 0, 0, 0], ["Cs", "1e", 0.5, 0.5, 0], ["U", "1f", 0, 0.5, 0.5], ["Np", "1g", 0.5, 0, 0.5], ["S", "2m", 0.2265, 0, 0.6852], ["S", "2n", 0.2702, 0.5, 0.314]], "relaxed_in": "r²SCAN+rVV10", "starting_structure": "a calculated one from the Alexandria database"}, "ground_state": {"method": "r²SCAN+rVV10", "program": "dft", "energy_above_hull_meV_per_atom": 0, "magnetic_order": "antiferromagnetic", "kind_of_order_is_decided_in_this_method": false}, "notes_on_the_results": {"notes": ["The plasma frequency is 1.11 eV along b, 0.95 along a and 0.34 normal to the ab plane, with a root mean square of 0.86. On their own k-mesh, these sums have 0.16 states per eV and atom at the Fermi level.", "The resistivity times λ is 104 × 10⁻¹⁶ Ω m² along b, 151 along a and 895 normal to the ab plane, with a harmonic mean of 173.", "In this method it has few carriers, whose number rests on a slight overlap of the bands, so these figures are only rough.", "The remaining notes are on the crystal's structure and ground state.", "The magnetic order is undecided, since the lowest states are too close to rank with confidence."]}, "run_times": {"this_property": ["r²SCAN+rVV10 single point with band energies, 23 runs (16 atoms, 192 k-points, spin-polarised): from 6.9 min (bands at 52 k-points) to 33 min (bands at 320 k-points) on 16 vCPUs, summing to 9.4 h.", "r²SCAN+rVV10 single point with band energies, 5 runs (16 atoms, 192 k-points, spin-polarised): from 17 min to 25 min (both of those: bands at 452 k-points) on 32 vCPUs (Intel Xeon), summing to 1.7 h.", "BoltzTraP2, band interpolation and Boltzmann transport, 4 runs (16 atoms, 13 bands): from 2 s (121 irreducible k-points) to 7 s (904 irreducible k-points) on 4 vCPUs, summing to 15 s.", "Together these used 205 vCPU-hours."]}}